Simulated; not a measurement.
{"property": "hyperfine couplings of a paramagnetic defect, as ESR and ENDOR would see them", "host": "α-quartz SiO₂", "formula": "SiO2", "defect": "C on a site of O next to Mg on a site of Si", "symbol": "C_O–Mg_Si", "charge": -1, "spin_S": "1/2", "method": "Every coupling is calculated by DFT, and not measured, in the plane-wave PAW program VASP 6.6.1 (a patched build), with the tensors as in Szász, Hornos, Marsman and Gali (Phys. Rev. B 88, 075202). Each is under its method's name: the screened hybrid HSE06; DD-PBE0, an unscreened hybrid with a share of 1/ε∞ = 0.417 of exact exchange (with ε∞ from r²SCAN in our DFT code); the meta-GGA r²SCAN; or the GGA PBEsol. With less exact exchange a trapped carrier tends to spread further. The cell has 144 sites, on r²SCAN's lattice from our DFT code, with the Γ point alone, a cutoff of 405 eV and the PAW files C, Mg_pv, O and Si_GW. The starting structure and the spin came from an earlier search over sites, shapes and spins, in r²SCAN and HSE06 in our DFT code. HSE06 relaxed it at that spin, aiming at forces under 0.05 eV/Å. Each method was then made self-consistent at that one structure and spin, from HSE06's orbitals. The contact term includes VASP's perturbative term for the core's polarisation at C and O, which VASP finds with a GGA's potential in every method. It leaves out the frozen core's polarisation at Mg and Si. The calculation is scalar-relativistic, with no spin–orbit coupling, and so has no g shift and no orbital term. It has no vibrations either. Nuclear spins, moments and abundances are from EasySpin's table, after Stone (IAEA INDC(NDS)-0658 and 0650).", "lab_check": "For nuclei other than transition-metal guests' own, the method passed its check against 73 measured couplings of 45 centres: HSE06's median error in a coupling's size was 7%, with 65 within 30%. DD-PBE0's was 7%, r²SCAN's 10% and PBEsol's 19%. HSE06's median error in 16 measured quadrupole couplings' sizes was 8%, and 58 of 71 centres had the point group of their source's model. Signs weren't checked, and many of the measured values were read from abstracts or from others' tables. Another 8 measured centres have no finished calculation.", "known_error": "In tests in HSE06 on a few centres, the largest coupling of the atom with the most spin changed by up to 7% in a cell twice as large (5 centres, in SiC, AlN, Si₃N₄ and HfO₂), by up to 3% with a higher cutoff and finer grids (9 centres), and by under 1% when relaxed further (10). In the first two of those tests, weaker couplings changed by up to 11% and 6%. All of those were at the Γ point. For five more centres in smaller cells of InGaZnO₄, In₂O₃ and ZnO, three of them at a mean-value point, the higher cutoff and finer grids changed none by over 4%. In narrower gaps the spin reaches further, and the errors are larger: for Se⁺ in Si, in PBEsol, 512 sites on a mesh changed the nearest Si's coupling by about 20%, and a weaker one by over a factor of two. Each PAW file was tested on a few small radicals or free ions, against all-electron X2C in PySCF in the same functional, with the coupling's operator by our own code. Each isotope below has VASP's error in a for the worst test with s-like spin, and for the worst with pure p or d spin, whose a comes from polarisation alone, where there was such a test. Those errors are percentages of the all-electron HSE06 value, and a positive one lies on the side away from zero. With p or d spin, much of r²SCAN's and PBEsol's difference from HSE06 in a is this error in the core's treatment, so b and the atoms' spins compare the functionals more fairly. The field gradients weren't tested in that way. Quadrupole couplings of B, Zn, Ga, Ge and In may be somewhat off. Searching 61 defects again, with three times the random moves, found a lower state at 7 of their 183 stable charges (4%).", "definitions": "Couplings are for H = S·A·I, with the state's whole spin S, and include the sign of the isotope's magnetic moment. The isotropic part a is the contact term. The axial part b is half of the dipolar principal value of largest size, so an axial tensor has a + 2b along its axis and a − b across it. At g = 2, 28.0 MHz splits a line by 1 mT. Vzz is the electric field gradient's principal value of largest size, and η is |Vxx − Vyy|/|Vzz|. In the methods other than HSE06, b and Vzz are from the principal values whose axes lie nearest to HSE06's. An atom's spin is the net spin, in electrons, of all the space that is nearer to it than to any other atom, so a vacancy's is shared among its neighbours. The parts by angular momentum are those within its PAW sphere, which misses much of a diffuse orbital and can take in some of a neighbour's. Places are in Å from the defect's middle. They and the axes are in the Cartesian frame of the primitive cell below. A small v is a vacancy.", "structure_in_HSE06": {"in_words": "One C lies between the sites, with 1 O at 1.40 Å, 1 Si at 1.79 Å and 1 Mg at 2.06 Å. One Mg lies between the sites, with 3 O at 1.85 to 2.41 Å and 1 C at 2.06 Å. A 2-fold site of O is empty, 1.09 Å from the C and 1.69 Å from the Mg. A 4-fold site of Si is empty, 1.30 Å from the C and 1.14 Å from the Mg. The two empty sites are 1.61 Å apart. Those two atoms are 2.06 Å apart.", "atoms_as_element_x_y_z_spin": ["C -0.16 -0.20 -0.92 0.75", "Mg 0.30 0.14 1.06 0.00", "O 0.06 -1.54 -1.29 0.09", "Si -1.18 1.00 -1.76 0.06", "O 2.13 -0.14 1.03 0.00", "O -0.80 -1.10 1.93 0.01", "O -1.86 2.04 -0.68 0.01"]}, "spin_on_all_atoms_by_element": {"HSE06": {"C": 0.75, "Mg": 0.0, "O": 0.17, "Si": 0.07}, "DD-PBE0": {"C": 0.77, "Mg": 0.0, "O": 0.16, "Si": 0.07}, "r²SCAN": {"C": 0.75, "Mg": 0.0, "O": 0.18, "Si": 0.07}, "PBEsol": {"C": 0.71, "Mg": 0.01, "O": 0.2, "Si": 0.08}}, "isotopes": {"¹³C": {"I": "1/2", "γ/2π_MHz/T": 10.708, "natural_abundance_percent": 1.07, "tests_on_radicals": {"with s-like spin": {"all_electron_a_in_HSE06_MHz": 288, "VASP's_error_percent": {"HSE06": 1, "r²SCAN": 9, "PBEsol": 5}}, "with pure p spin": {"all_electron_a_in_HSE06_MHz": 83.2, "VASP's_error_percent": {"HSE06": 5, "r²SCAN": 40, "PBEsol": 19}}, "VASP's_error_in_b_in_HSE06_percent": 3}}, "²⁵Mg": {"I": "5/2", "γ/2π_MHz/T": -2.608, "Q_barn": 0.199, "natural_abundance_percent": 10.0, "tests_on_radicals": {"with s-like spin": {"all_electron_a_in_HSE06_MHz": -177, "VASP's_error_percent": {"HSE06": 0, "r²SCAN": -6, "PBEsol": 0}}, "VASP's_error_in_b_in_HSE06_percent": 1}}, "²⁹Si": {"I": "1/2", "γ/2π_MHz/T": -8.465, "natural_abundance_percent": 4.6832, "tests_on_radicals": {"with s-like spin": {"all_electron_a_in_HSE06_MHz": -416, "VASP's_error_percent": {"HSE06": 1, "r²SCAN": -5, "PBEsol": 2}}, "with pure p spin": {"all_electron_a_in_HSE06_MHz": -145, "VASP's_error_percent": {"HSE06": 3, "r²SCAN": -15, "PBEsol": 8}}, "VASP's_error_in_b_in_HSE06_percent": -1}}, "¹⁷O": {"I": "5/2", "γ/2π_MHz/T": -5.774, "Q_barn": -0.0256, "natural_abundance_percent": 0.038, "tests_on_radicals": {"with s-like spin": {"all_electron_a_in_HSE06_MHz": -275, "VASP's_error_percent": {"HSE06": 3, "r²SCAN": 15, "PBEsol": 6}}, "with pure p spin": {"all_electron_a_in_HSE06_MHz": -58.8, "VASP's_error_percent": {"HSE06": 5, "r²SCAN": 69, "PBEsol": 19}}, "VASP's_error_in_b_in_HSE06_percent": 2}}}, "about_the_shells": "No symmetry was imposed on the runs. The approximate point group has those of the crystal's operations that keep the nearby atoms within 0.07 Å (0.2 Å in a flexible network, if its bonds match), and the main spins and their couplings within 15%, in HSE06 or on a mesh if one was run. Spins and tensors are averaged over it, since the supercell and its k-point often have less symmetry than the defect. Where they split like nuclei by more than that, the group found is too low. A shell is the nuclei of one element that lie about as far from the defect's middle and whose principal values match within about 5% of the largest, by symmetry or by chance. Its values are their mean, and its place, neighbours and axis are those of one of them. Only the defect's own atoms, those with the most spin and the most strongly coupled are given, and none that lies nearly as close to the defect's image in the next cell. The values are for one frozen structure, whose spin can be gathered on fewer atoms than ESR finds. A real centre that hops or tunnels between like distortions shows their average, and one on another of the host's sites may differ.", "approximate_point_group": "C1", "shells": [{"nucleus": "¹³C", "count": 1, "role": "the defect's own and the one with the most spin in HSE06", "place_Å": "-0.16 -0.20 -0.92", "neighbours": "1 O at 1.40 Å, 1 Si at 1.79 Å and 1 Mg at 2.06 Å", "spin_on_each_atom": {"HSE06": 0.753, "DD-PBE0": 0.772, "r²SCAN": 0.754, "PBEsol": 0.714}, "spin_in_its_sphere_in_HSE06": {"s": 0.025, "p": 0.362}, "isotropic_a_MHz": {"HSE06": 84.8, "DD-PBE0": 98.8, "r²SCAN": 151, "PBEsol": 59.9}, "core's_part_of_a_in_HSE06_MHz": -77.2, "axial_b_MHz": {"HSE06": 68.6, "DD-PBE0": 69.4, "r²SCAN": 70.6, "PBEsol": 64.4}, "principal_values_in_HSE06_MHz": [222, 18.8, 13.5], "axis_of_b_in_HSE06": "0.85 0.32 -0.42"}, {"nucleus": "²⁵Mg", "count": 1, "role": "the defect's own", "place_Å": "0.30 0.14 1.06", "from_the_nearest_atom_with_the_most_spin_Å": 2.06, "neighbours": "3 O at 1.85 to 2.41 Å and 1 C at 2.06 Å", "spin_on_each_atom": {"HSE06": 0.004, "DD-PBE0": 0.003, "r²SCAN": 0.001, "PBEsol": 0.006}, "spin_in_its_sphere_in_HSE06": {"s": -0.004, "p": -0.001, "d": 0.001}, "isotropic_a_MHz": {"HSE06": 8.44, "DD-PBE0": 8.96, "r²SCAN": 9.16, "PBEsol": 7.71}, "axial_b_MHz": {"HSE06": -0.33, "DD-PBE0": -0.33, "r²SCAN": -0.35, "PBEsol": -0.31}, "principal_values_in_HSE06_MHz": [9.08, 8.45, 7.79], "quadrupole_coupling_eQVzz/h_MHz": {"HSE06": 25.0, "DD-PBE0": 25.1, "r²SCAN": 24.8, "PBEsol": 24.0}, "η_in_HSE06": 0.27}, {"nucleus": "²⁹Si", "count": 1, "place_Å": "-1.18 1.00 -1.76", "from_the_nearest_atom_with_the_most_spin_Å": 1.79, "neighbours": "3 O at 1.63 to 1.65 Å and 1 C at 1.79 Å", "spin_on_each_atom": {"HSE06": 0.056, "DD-PBE0": 0.054, "r²SCAN": 0.051, "PBEsol": 0.061}, "spin_in_its_sphere_in_HSE06": {"s": -0.005, "p": 0.007, "d": 0.018}, "isotropic_a_MHz": {"HSE06": 47.9, "DD-PBE0": 54.3, "r²SCAN": 47.9, "PBEsol": 39.5}, "axial_b_MHz": {"HSE06": -5.68, "DD-PBE0": -5.56, "r²SCAN": -5.77, "PBEsol": -5.88}, "principal_values_in_HSE06_MHz": [54.0, 53.2, 36.6], "axis_of_b_in_HSE06": "0.66 0.47 -0.59"}, {"nucleus": "¹⁷O", "count": 1, "place_Å": "0.06 -1.54 -1.29", "from_the_nearest_atom_with_the_most_spin_Å": 1.4, "neighbours": "1 C at 1.40 Å and 1 Si at 1.60 Å", "spin_on_each_atom": {"HSE06": 0.094, "DD-PBE0": 0.087, "r²SCAN": 0.098, "PBEsol": 0.107}, "spin_in_its_sphere_in_HSE06": {"s": 0.002, "p": 0.066}, "isotropic_a_MHz": {"HSE06": -11.6, "DD-PBE0": -13.9, "r²SCAN": -25.8, "PBEsol": -4.45}, "core's_part_of_a_in_HSE06_MHz": 12.6, "axial_b_MHz": {"HSE06": -16.5, "DD-PBE0": -15.8, "r²SCAN": -16.4, "PBEsol": -17.9}, "principal_values_in_HSE06_MHz": [-44.6, 5.44, 4.52], "axis_of_b_in_HSE06": "0.81 0.41 -0.42", "quadrupole_coupling_eQVzz/h_MHz": {"HSE06": -9.6, "DD-PBE0": -9.79, "r²SCAN": -9.47, "PBEsol": -9.09}, "η_in_HSE06": 0.31}, {"nucleus": "¹⁷O", "count": 1, "place_Å": "-0.35 1.98 -2.77", "from_the_nearest_atom_with_the_most_spin_Å": 2.87, "neighbours": "2 Si at 1.59 to 1.63 Å", "spin_on_each_atom": {"HSE06": 0.02, "DD-PBE0": 0.019, "r²SCAN": 0.021, "PBEsol": 0.023}, "spin_in_its_sphere_in_HSE06": {"s": 0.002, "p": 0.01}, "isotropic_a_MHz": {"HSE06": -19.1, "DD-PBE0": -18.6, "r²SCAN": -21.0, "PBEsol": -20.2}, "core's_part_of_a_in_HSE06_MHz": 1.52, "axial_b_MHz": {"HSE06": -2.55, "DD-PBE0": -2.45, "r²SCAN": -2.84, "PBEsol": -2.8}, "principal_values_in_HSE06_MHz": [-24.2, -16.7, -16.4], "axis_of_b_in_HSE06": "-0.50 0.65 -0.57", "quadrupole_coupling_eQVzz/h_MHz": {"HSE06": -5.47, "DD-PBE0": -5.57, "r²SCAN": -5.21, "PBEsol": -5.17}, "η_in_HSE06": 0.09}, {"nucleus": "²⁹Si", "count": 1, "place_Å": "1.08 -2.75 -1.56", "from_the_nearest_atom_with_the_most_spin_Å": 2.9, "neighbours": "4 O at 1.60 to 1.63 Å", "spin_on_each_atom": {"HSE06": 0.011, "DD-PBE0": 0.009, "r²SCAN": 0.011, "PBEsol": 0.013}, "spin_in_its_sphere_in_HSE06": {"s": 0.001, "p": 0.004, "d": 0.004}, "isotropic_a_MHz": {"HSE06": -14.0, "DD-PBE0": -12.2, "r²SCAN": -14.7, "PBEsol": -16.6}, "axial_b_MHz": {"HSE06": -2.36, "DD-PBE0": -2.22, "r²SCAN": -2.46, "PBEsol": -2.64}, "principal_values_in_HSE06_MHz": [-18.7, -11.7, -11.5], "axis_of_b_in_HSE06": "-0.05 0.99 -0.12"}, {"nucleus": "¹⁷O", "count": 1, "place_Å": "-1.86 2.04 -0.68", "from_the_nearest_atom_with_the_most_spin_Å": 2.83, "neighbours": "2 Si at 1.60 to 1.65 Å", "spin_on_each_atom": {"HSE06": 0.009, "DD-PBE0": 0.008, "r²SCAN": 0.008, "PBEsol": 0.011}, "spin_in_its_sphere_in_HSE06": {"s": 0.001, "p": 0.004}, "isotropic_a_MHz": {"HSE06": -6.13, "DD-PBE0": -5.65, "r²SCAN": -6.0, "PBEsol": -6.98}, "core's_part_of_a_in_HSE06_MHz": 0.53, "axial_b_MHz": {"HSE06": -1.36, "DD-PBE0": -1.32, "r²SCAN": -1.55, "PBEsol": -1.46}, "principal_values_in_HSE06_MHz": [-8.84, -5.18, -4.37], "axis_of_b_in_HSE06": "0.15 0.95 -0.28", "quadrupole_coupling_eQVzz/h_MHz": {"HSE06": -5.96, "DD-PBE0": -6.05, "r²SCAN": -5.69, "PBEsol": -5.66}, "η_in_HSE06": 0.12}, {"nucleus": "¹⁷O", "count": 1, "place_Å": "-2.43 0.36 -2.59", "from_the_nearest_atom_with_the_most_spin_Å": 2.88, "neighbours": "2 Si at 1.61 to 1.63 Å", "spin_on_each_atom": {"HSE06": 0.011, "DD-PBE0": 0.01, "r²SCAN": 0.012, "PBEsol": 0.013}, "spin_in_its_sphere_in_HSE06": {"p": 0.007}, "isotropic_a_MHz": {"HSE06": -4.03, "DD-PBE0": -4.08, "r²SCAN": -4.55, "PBEsol": -3.71}, "core's_part_of_a_in_HSE06_MHz": 1.23, "axial_b_MHz": {"HSE06": -1.98, "DD-PBE0": -1.89, "r²SCAN": -2.28, "PBEsol": -2.17}, "principal_values_in_HSE06_MHz": [-7.99, -2.16, -1.93], "axis_of_b_in_HSE06": "0.24 -0.38 0.89", "quadrupole_coupling_eQVzz/h_MHz": {"HSE06": -4.28, "DD-PBE0": -4.37, "r²SCAN": -4.04, "PBEsol": -4.05}, "η_in_HSE06": 0.54}], "agreement_between_methods": {"about": "Each is against HSE06. The overlap is 1 − Σ|s − s′|/Σ(|s| + |s′|) over all atoms, and is 1 where their spins are the same. The counts and the mean are over the shells above that have a principal value of 5 MHz or more in HSE06, and the mean is of the changes' sizes, in the principal value whose axis lies nearest to that of HSE06's largest.", "DD-PBE0": {"overlap_of_the_atoms'_spins": 0.98, "shells_with_the_same_sign_of_a": "8 of 8", "same_strongest_shell": true, "mean_change_in_the_largest_principal_value_percent": 6}, "r²SCAN": {"overlap_of_the_atoms'_spins": 0.99, "shells_with_the_same_sign_of_a": "8 of 8", "same_strongest_shell": true, "mean_change_in_the_largest_principal_value_percent": 13}, "PBEsol": {"overlap_of_the_atoms'_spins": 0.96, "shells_with_the_same_sign_of_a": "8 of 8", "same_strongest_shell": true, "mean_change_in_the_largest_principal_value_percent": 11}}, "host_crystal": {"space_group": "P3_221", "primitive_cell_Å": ["4.9192 0.0000 0.0000", "-2.4596 4.2602 0.0000", "0.0000 0.0000 5.4160"], "supercell_matrix": [[-2, 1, 0], [-2, -3, 0], [2, 1, 2]], "nearest_image_Å": 13}, "run_times": ["a rough start in PBEsol or PBEsol+U, an HSE06 relaxation, and the couplings in HSE06 and then in the three other methods, in VASP (144 atoms): 3,893 s on 16 vCPUs (AMD EPYC)."]}